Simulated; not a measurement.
{"series": "surface segregation, as the face changes (dopant: B; its sublattice: cation sites; crystal: InN; cover: none)", "what_changes": "the face", "about": "These values are gathered from the members' own records, and the series may have further members that aren't given here. A pair of members is compared in the methods that have both. The methods disagree on it if two put it in opposite orders, each by more than any stated margin, and it's otherwise too close to tell if one is within that margin. Signs are counted likewise. A percentage is null where the mean size is within the margin. Agreement between methods doesn't show that they're right.", "quantities": [{"quantity": "the segregation energy from a deep layer to the lowest site in the outermost layer of the atoms that it replaces, with any cover left in place, in eV", "methods_and_checks": ["Plane-wave PAW DFT on slabs in the DFT code, with no zero-point terms. The structures were relaxed with r²SCAN+rVV10, and any other method is a single point on those. This sort of step missed our check against measurements. Against 6 measured segregation enthalpies on Si(001) and Ge(001), r²SCAN+rVV10 was off by 0.29 eV on average (53% of their mean size), and too low in 4. On the same structures the error was 0.30 eV (53%) in HSE06-D3(BJ), 0.26 eV (47%) in rev-vdW-DF2, 0.28 eV (51%) in RPBE. Of 9 differences over 0.3 eV between those cases, r²SCAN+rVV10 had the right sign in 8, and was off by 0.39 eV (72%) on average. The references are all one laboratory's, from growth that may not have reached equilibrium, and no compound was checked. RPBE has no dispersion term, so can put a state that dispersion binds, as it does a large adsorbed molecule, far too high. The methods' agreement is therefore also counted without it. "], "members": [{"member": "(0001)-2×2 with metal adatoms", "note": "Its own record lists a doubt.", "r²SCAN+rVV10": 0.32, "HSE06-D3(BJ)": 0.26, "rev-vdW-DF2": 0.72, "RPBE": 0.71}, {"member": "(10-10)", "r²SCAN+rVV10": -2.55, "HSE06-D3(BJ)": -2.64, "rev-vdW-DF2": -2.33, "RPBE": -2.52}], "agreement": {"margin": 0.03, "all methods but RPBE": {"on_each_member's_sign": {"agree": 2, "disagree": 0}, "on_each_pair's_order": {"agree": 1, "disagree": 0}}, "all methods": {"on_each_member's_sign": {"agree": 2, "disagree": 0}, "on_each_pair's_order": {"agree": 1, "disagree": 0}}, "HSE06-D3(BJ) against r²SCAN+rVV10": {"on_each_member's_sign": {"agree": 2, "disagree": 0}, "on_each_pair's_order": {"agree": 1, "disagree": 0}, "mean_difference": -0.075, "mean_absolute_difference_as_percent_of_the_mean_size": 5.2, "mean_absolute_difference_in_changes_between_members_as_percent_of_their_mean_size": 1.0}, "rev-vdW-DF2 against r²SCAN+rVV10": {"on_each_member's_sign": {"agree": 2, "disagree": 0}, "on_each_pair's_order": {"agree": 1, "disagree": 0}, "mean_difference": 0.31, "mean_absolute_difference_as_percent_of_the_mean_size": 21.6, "mean_absolute_difference_in_changes_between_members_as_percent_of_their_mean_size": 6.3}, "RPBE against r²SCAN+rVV10": {"on_each_member's_sign": {"agree": 2, "disagree": 0}, "on_each_pair's_order": {"agree": 1, "disagree": 0}, "mean_difference": 0.21, "mean_absolute_difference_as_percent_of_the_mean_size": 14.6, "mean_absolute_difference_in_changes_between_members_as_percent_of_their_mean_size": 12.5}}}, {"quantity": "the segregation energy from a deep layer to the lowest site in the second outermost layer of the atoms that it replaces, with any cover left in place, in eV", "methods_and_checks": ["Plane-wave PAW DFT on slabs in the DFT code, with no zero-point terms. The structures were relaxed with r²SCAN+rVV10, and any other method is a single point on those. This sort of step missed our check against measurements. Against 6 measured segregation enthalpies on Si(001) and Ge(001), r²SCAN+rVV10 was off by 0.29 eV on average (53% of their mean size), and too low in 4. On the same structures the error was 0.30 eV (53%) in HSE06-D3(BJ), 0.26 eV (47%) in rev-vdW-DF2, 0.28 eV (51%) in RPBE. Of 9 differences over 0.3 eV between those cases, r²SCAN+rVV10 had the right sign in 8, and was off by 0.39 eV (72%) on average. The references are all one laboratory's, from growth that may not have reached equilibrium, and no compound was checked. RPBE has no dispersion term, so can put a state that dispersion binds, as it does a large adsorbed molecule, far too high. The methods' agreement is therefore also counted without it. "], "members": [{"member": "(0001)-2×2 with metal adatoms", "note": "Its own record lists a doubt.", "r²SCAN+rVV10": -1.47, "HSE06-D3(BJ)": -1.62, "rev-vdW-DF2": -1.49, "RPBE": -1.73}, {"member": "(10-10)", "r²SCAN+rVV10": -1.01, "HSE06-D3(BJ)": -1.05, "rev-vdW-DF2": -0.98, "RPBE": -1.01}], "agreement": {"margin": 0.03, "all methods but RPBE": {"on_each_member's_sign": {"agree": 2, "disagree": 0}, "on_each_pair's_order": {"agree": 1, "disagree": 0}}, "all methods": {"on_each_member's_sign": {"agree": 2, "disagree": 0}, "on_each_pair's_order": {"agree": 1, "disagree": 0}}, "HSE06-D3(BJ) against r²SCAN+rVV10": {"on_each_member's_sign": {"agree": 2, "disagree": 0}, "on_each_pair's_order": {"agree": 1, "disagree": 0}, "mean_difference": -0.095, "mean_absolute_difference_as_percent_of_the_mean_size": 7.7, "mean_absolute_difference_in_changes_between_members_as_percent_of_their_mean_size": 23.9}, "rev-vdW-DF2 against r²SCAN+rVV10": {"on_each_member's_sign": {"agree": 2, "disagree": 0}, "on_each_pair's_order": {"agree": 1, "disagree": 0}, "mean_difference": 0.005, "mean_absolute_difference_as_percent_of_the_mean_size": 2.0, "mean_absolute_difference_in_changes_between_members_as_percent_of_their_mean_size": 10.9}, "RPBE against r²SCAN+rVV10": {"on_each_member's_sign": {"agree": 2, "disagree": 0}, "on_each_pair's_order": {"agree": 1, "disagree": 0}, "mean_difference": -0.13, "mean_absolute_difference_as_percent_of_the_mean_size": 10.5, "mean_absolute_difference_in_changes_between_members_as_percent_of_their_mean_size": 56.5}}}]}